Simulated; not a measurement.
{"formula": "Ca8As5Br", "space_group": "I-4", "property": "spin–orbit splittings at the band edges", "method": {"name": "r²SCAN with spin–orbit coupling", "program": "dft", "known_error": "In our tests on 11 semiconductors with no atom heavier than tellurium, r²SCAN's split-off energies were typically 5% under the measured ones (in Carrier and Wei, arXiv:cond-mat/0403409), while its gaps are usually too narrow, and its spin splittings have had only one test against measurement (Sakano et al., arXiv:1205.3005)."}, "notes": ["The bands, and so the gap, were made self-consistent with spin–orbit coupling, with no atom moved.", "The remaining notes are on the crystal's structure and ground state.", "The gap in r²SCAN+rVV10 is typically 20 to 30% too narrow, by our tests."], "values": {"r²SCAN_gap_without_the_coupling_eV": 1.86, "r²SCAN_gap_with_the_coupling_eV": 1.79, "valence_top_at": "Γ", "conduction_bottom_at": "Γ", "valence_split_off_energy_eV": 0.22, "valence_spin_splitting_meV": 0, "valence_spin_splitting_coefficient_α_eV_Å": "under 0.05", "conduction_spin_splitting_meV": 0, "conduction_spin_splitting_coefficient_α_eV_Å": "under 0.05"}, "structure": {"cell": {"a": 8.936, "c": 8.911}, "sites": [["Ca", "8g", 0.0718, 0.3109, 0.9301], ["Ca", "8g", 0.0725, 0.1683, 0.3056], ["As", "2a", 0, 0, 0], ["As", "8g", 0.1333, 0.2489, 0.6182], ["Br", "2c", 0, 0.5, 0.25]], "relaxed_in": "r²SCAN+rVV10", "starting_structure": "a calculated one from the Alexandria database"}, "ground_state": {"method": "r²SCAN+rVV10", "program": "dft", "energy_above_hull_meV_per_atom": 0, "magnetic_order": "none"}, "notes_on_the_results": {"notes": ["Without the coupling, the valence edge at Γ has three levels within 217 meV. With it, the second pair of levels there lies 89 meV lower than the first, and the third 345 meV lower. That fits one threefold level which the crystal field has split, with a split-off energy of 222 meV, though the levels' orbitals weren't examined.", "Without the coupling, the conduction edge isn't a threefold level that lies clear of the other bands, so it gets no split-off energy.", "Spins at the valence edge: the band's two branches lie within 1 meV of each other. Near Γ they have no splitting that is linear in k, or one with a coefficient under 0.05 eV Å. The fit gives about 0.008, which is too small to be resolved here.", "Spins at the conduction edge: the band's two branches lie within 1 meV of each other. Near Γ they have no splitting that is linear in k, or one with a coefficient under 0.05 eV Å."]}, "run_times": {"this_property": ["r²SCAN single point, 2 runs (14 atoms): 10 s (3×3×3 k-mesh) and 23 s (108 k-points) on 4 vCPUs (Intel Xeon).", "r²SCAN single point with band energies, 2 runs (14 atoms, 3×3×3 k-mesh): 8 s (bands at 9 k-points) and 36 s (bands at 44 k-points) on 4 vCPUs.", "r²SCAN+SOC single point with band energies (14 atoms, 3×3×3 k-mesh, with a search for the band edges over many further k-points): 35 s on 16 vCPUs (AMD EPYC).", "Together these used 14 vCPU-minutes."]}}